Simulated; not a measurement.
{"formula": "FrAsP2O8", "space_group": "P-3", "property": "spin–orbit splittings at the band edges", "method": {"name": "r²SCAN with spin–orbit coupling", "program": "dft", "known_error": "In our tests on 11 semiconductors with no atom heavier than tellurium, r²SCAN's split-off energies were typically 5% under the measured ones (in Carrier and Wei, arXiv:cond-mat/0403409), while its gaps are usually too narrow, and its spin splittings have had only one test against measurement (Sakano et al., arXiv:1205.3005)."}, "notes": ["The bands, and so the gap, were made self-consistent with spin–orbit coupling, with no atom moved.", "The crystal has an inversion, which with time reversal keeps every level twofold, so no band's spins are split.", "The remaining notes are on the crystal's structure and ground state.", "Nearly all the compounds of Fr from which the hull is built are copies of like elements' compounds, so a missing competing phase is likelier than usual.", "The gap in r²SCAN is typically 20 to 30% too narrow, by our tests."], "structure": {"cell": {"a": 4.673, "c": 9.487}, "sites": [["Fr", "1a", 0, 0, 0], ["As", "1b", 0, 0, 0.5], ["P", "2d", "1/3", "2/3", 0.3283], ["O", "2d", "1/3", "2/3", 0.1723], ["O", "6g", 0.0457, 0.3341, 0.3871]], "relaxed_in": "r²SCAN", "starting_structure": "a guess, made by putting other elements into another crystal's structure, with its cell estimated from like compounds, by learned potentials and a fit to DFT's volumes"}, "values": {"r²SCAN_gap_without_the_coupling_eV": 4.19, "r²SCAN_gap_with_the_coupling_eV": 4.14, "valence_top_at": "A", "conduction_bottom_at": "Γ", "valence_spin_splitting_meV": 0, "valence_spin_splitting_coefficient_α_eV_Å": 0, "conduction_spin_splitting_meV": 0, "conduction_spin_splitting_coefficient_α_eV_Å": 0}, "ground_state": {"method": "r²SCAN", "program": "dft", "energy_above_hull_meV_per_atom": 0, "magnetic_order": "none"}, "notes_on_the_results": {"notes": ["Without the coupling, neither edge is a threefold level that lies clear of the other bands, so no split-off energy is given."]}, "run_times": {"this_property": ["r²SCAN+SOC single point with band energies (12 atoms, 75 k-points, with a search for the band edges over many further k-points): 68 s on 16 vCPUs (Intel Xeon)."]}}